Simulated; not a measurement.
{"material": "amorphous SiO₂/largely crystalline HfO₂ with an oxide layer of 75% Yb and 25% In", "family": "dipole layers between amorphous silica and largely crystalline hafnia", "design": {"dopant": "Yb", "codopant": "In", "share": 25}, "added_cations_1e14_per_cm2": {"In": 1.81, "Yb": 5.44}, "method": "Learned potentials made this structure. NEP89 quenched the two films, and PET-MAD relaxed them, and then, with every mass set to 25 u, melted the middle of the stack at 5000 K, held it at 3200 K for 4.5 ps, cooled it to 1400 K in 9 ps and then to 100 K, and relaxed it. r²SCAN in VASP at 420 eV (PAW, Γ point, dipole correction) then relaxed it for up to 12 steps, towards 0.12 eV/Å. Atoms tagged 0 stayed where the potentials put them, and those tagged 2 moved as one body. A threshold shift is the vacuum step of a blank, which is the same stack with a layer of HfO₂, less this stack's. The learned potential is poor for open 4f shells, so it melted Lu in place of Yb, and only the DFT relaxation tells the two apart. There Yb is trivalent, with its 4f electrons held in the core, so their levels are left out of the gap. Our DFT code has no PAW file of Eu, Gd or Yb with 4f in the core, so VASP calculated these cells. The undoped ones are our DFT code's.", "check_against_measurements": "This method missed its check: for six elements, differences between mean shifts were 0.32 V off, where 0.25 was allowed and predicting no change gives 0.44. That supports a large change's direction, and not its size. The other quantities are unchecked. No measured shift was compared for In. No measured shift was compared for Yb.", "limits": "There is no silicon channel, gate metal or fixed charge, and the layer was put at the interface by hand. The potentials have no explicit long-range electrostatics. PET-MAD's energies favour large dipoles more than r²SCAN's do, so it probably exaggerates differences between layers. The slab's free faces can set its gap. The melt's height is fixed by an assumed volume for each oxide, which the added thickness mostly repeats.", "note": "This is one small glass. Its step scatters from glass to glass by 0.6 to 1.2 V, depending on the layer, so only the mean of many is a prediction. A state's shares are of its weight inside VASP's PAW spheres, and another division would give other shares.", "zero_of_the_shifts": "The blank only adds HfO₂ to HfO₂, which should shift nothing, yet its vacuum step lies 0.26 ± 0.05 V from that of the stack with no layer, for an unknown cause. So the zero of these shifts is unsure by about that much, and those from the blank were mostly more negative than the measured ones. This layer's mean shift is negative from the blank and positive from the stack with no layer, so the calculation doesn't show which way it moves a threshold.", "threshold_shift_of_all_cells_V": {"mean": -0.165, "standard_error": 0.072, "cells": 125, "mean_from_the_stack_with_no_layer": 0.103}, "r2SCAN": {"vacuum_step_hafnia_less_silica_eV": -3.055, "slab_gap_eV": 2.644, "highest_filled_state_shares": {"Si": 0.01, "O": 0.98, "Hf": 0.0, "In": 0.0, "Yb": 0.01}, "lowest_empty_state_shares": {"Si": 0.0, "O": 0.15, "Hf": 0.85, "In": 0.0, "Yb": 0.0}, "threshold_shift_V": 0.653, "largest_force_left_eV_per_angstrom": 0.366, "dopants": {"In": {"effective_coordination_number": 4.37, "oxygen_bond_angstrom": 2.091, "share_of_its_oxygens_on_Si": 0.38, "share_of_its_oxygens_on_Hf": 0.38}, "Yb": {"effective_coordination_number": 5.16, "oxygen_bond_angstrom": 2.181, "share_of_its_oxygens_on_Si": 0.4, "share_of_its_oxygens_on_Hf": 0.52}}, "Si_O_Si_bridges": 41, "oxygens_on_one_Si": 14, "O_O_bonds": 0}, "structure_from_the_learned_potentials": {"cell_angstrom": [10.5, 10.5, 29.0], "elements": "Si O O O O O Si Si Si O O Si O O O O Si O Si O O Si Si O O O Si O O Si O O Si Si O Si O Si O O Si Si Si O O O O O Si O O O O O O O O O Si O O O Si O Si O Si O O O Si O Hf Hf Hf O O O O O O O O O O O O Hf Hf Hf O O Hf Hf Hf O Hf Hf O Hf Hf O O O O O Hf O O O Hf Hf O Hf O O O Hf O Hf O O O O O O O O Hf O O O O O O Hf Hf Hf O Hf O O O O O In O O Yb O O In O O O Yb Yb Yb O Yb O O O Yb", "tags": "11100010111010010101100000010100011110001100100101010010101101101001010122221122211221111112112221212121112211112111221221111222221221212221112211111111111111111111", "positions_angstrom": [[1.524, 5.727, 12.535], [0.297, 2.783, 11.832], [5.73, 10.163, 10.465], [1.648, 9.165, 5.593], [3.771, 7.743, 5.215], [7.476, 1.032, 5.856], [0.143, 2.18, 13.356], [8.667, 5.42, 8.269], [9.239, 6.383, 11.064], [9.058, 2.039, 13.644], [7.172, 1.744, 9.76], [5.131, 8.196, 6.002], [0.684, 8.06, 15.141], [7.151, 5.95, 8.149], [3.136, 3.356, 7.159], [9.53, 7.919, 10.564], [9.757, 3.975, 6.247], [9.117, 5.361, 9.815], [4.71, 3.02, 7.131], [6.588, 4.242, 10.654], [1.727, 3.991, 9.555], [0.182, 9.459, 6.209], [2.316, 7.725, 5.912], [6.136, 0.165, 7.878], [9.752, 8.157, 5.872], [8.655, 4.036, 7.436], [6.038, 0.501, 6.319], [4.402, 8.702, 12.159], [9.465, 2.635, 5.442], [1.702, 3.179, 11.045], [4.958, 1.707, 6.193], [1.26, 6.576, 5.492], [10.224, 6.617, 6.057], [3.941, 7.325, 11.46], [6.233, 4.725, 13.418], [5.968, 2.818, 10.106], [0.582, 5.198, 19.166], [5.891, 5.716, 7.161], [1.317, 1.88, 8.46], [0.708, 3.971, 6.964], [6.773, 0.214, 9.345], [6.431, 5.305, 11.89], [0.189, 0.71, 8.619], [9.818, 6.382, 7.628], [8.39, 9.85, 11.857], [0.458, 9.828, 7.785], [9.933, 0.17, 5.493], [5.05, 2.322, 11.275], [9.016, 1.282, 6.21], [2.45, 1.783, 11.017], [6.062, 6.858, 5.986], [10.321, 0.09, 10.1], [9.345, 1.273, 7.83], [4.539, 5.926, 8.052], [3.6, 7.609, 9.884], [2.402, 7.455, 7.522], [2.52, 6.929, 12.129], [9.585, 5.311, 5.319], [0.981, 6.538, 15.457], [2.247, 4.385, 12.014], [4.741, 8.423, 7.573], [5.143, 6.24, 11.542], [5.276, 4.935, 14.751], [5.104, 2.772, 8.675], [9.128, 9.492, 10.447], [5.697, 9.625, 5.496], [1.774, 3.389, 8.029], [7.367, 9.169, 14.263], [5.662, 4.224, 6.561], [7.799, 6.255, 11.859], [3.788, 7.325, 8.329], [8.024, 9.679, 9.286], [4.415, 4.547, 23.345], [7.915, 9.8, 23.363], [6.165, 1.883, 22.248], [7.915, 0.768, 21.971], [2.732, 7.274, 20.164], [2.401, 6.295, 16.396], [6.167, 8.505, 23.732], [4.416, 3.294, 21.76], [7.919, 8.549, 21.778], [5.888, 4.633, 19.245], [0.908, 7.606, 18.191], [6.163, 5.694, 23.778], [6.162, 0.448, 23.784], [0.977, 2.4, 17.823], [4.469, 9.95, 18.061], [9.724, 6.375, 18.191], [4.451, 8.686, 19.627], [4.138, 7.505, 15.96], [6.274, 7.37, 19.891], [4.415, 0.767, 21.963], [6.409, 6.216, 17.95], [1.009, 3.312, 19.57], [4.415, 9.801, 23.36], [0.915, 0.768, 21.964], [0.915, 4.548, 23.35], [7.752, 3.421, 19.564], [4.418, 8.546, 21.776], [6.11, 0.767, 18.392], [7.914, 4.547, 23.348], [9.664, 10.065, 19.79], [2.665, 0.451, 23.781], [6.135, 9.911, 19.973], [4.556, 2.106, 18.096], [8.201, 5.089, 18.502], [2.667, 7.137, 22.257], [9.662, 3.255, 23.723], [9.65, 2.515, 19.958], [9.365, 10.278, 15.964], [2.382, 6.229, 18.52], [0.85, 8.993, 19.655], [9.668, 8.507, 23.734], [7.934, 8.798, 19.693], [7.73, 2.159, 18.091], [0.969, 10.186, 17.82], [7.916, 6.022, 21.965], [9.664, 1.886, 22.252], [5.109, 0.474, 13.331], [9.667, 7.138, 22.258], [2.667, 5.696, 23.778], [2.675, 9.806, 19.88], [8.115, 7.618, 17.823], [2.916, 4.318, 18.723], [2.649, 2.153, 20.122], [2.666, 3.255, 23.716], [0.911, 3.295, 21.766], [9.666, 0.45, 23.785], [2.665, 1.884, 22.246], [7.915, 3.295, 21.763], [6.161, 2.146, 20.139], [9.665, 5.695, 23.778], [0.917, 6.02, 21.964], [9.582, 7.446, 20.083], [0.916, 8.546, 21.776], [7.512, 9.239, 16.232], [0.915, 9.802, 23.359], [6.166, 7.138, 22.256], [6.164, 3.253, 23.717], [4.439, 3.335, 19.629], [4.28, 7.015, 18.108], [6.259, 0.326, 16.312], [4.417, 6.02, 21.959], [2.665, 8.508, 23.73], [1.376, 5.672, 14.156], [4.514, 0.461, 15.224], [3.322, 9.169, 15.397], [0.018, 5.966, 11.962], [1.226, 10.028, 15.55], [4.206, 3.762, 15.024], [7.813, 10.093, 18.116], [6.328, 9.436, 12.461], [0.98, 2.973, 14.467], [6.017, 7.894, 16.544], [0.629, 0.539, 13.648], [2.352, 3.306, 15.86], [9.046, 0.039, 13.78], [2.748, 0.802, 18.269], [6.012, 5.24, 16.24], [4.03, 0.598, 11.506], [2.778, 1.22, 16.047], [10.34, 5.831, 16.366], [4.531, 6.377, 14.448], [9.623, 0.896, 17.982]]}, "structure_after_r2SCAN": {"cell_angstrom": [10.5, 10.5, 29.0], "elements": "Si O O O O O Si Si Si O O Si O O O O Si O Si O O Si Si O O O Si O O Si O O Si Si O Si O Si O O Si Si Si O O O O O Si O O O O O O O O O Si O O O Si O Si O Si O O O Si O Hf Hf Hf O O O O O O O O O O O O Hf Hf Hf O O Hf Hf Hf O Hf Hf O Hf Hf O O O O O Hf O O O Hf Hf O Hf O O O Hf O Hf O O O O O O O O Hf O O O O O O Hf Hf Hf O Hf O O O O O In O O Yb O O In O O O Yb Yb Yb O Yb O O O Yb", "tags": "11100010111010010101100000010100011110001100100101010010101101101001010122221122211221111112112221212121112211112111221221111222221221212221112211111111111111111111", "positions_angstrom": [[1.55, 5.792, 12.491], [0.266, 2.917, 11.66], [5.79, 10.173, 10.438], [1.648, 9.165, 5.593], [3.771, 7.743, 5.215], [7.476, 1.032, 5.856], [0.067, 2.298, 13.159], [8.667, 5.42, 8.269], [9.276, 6.383, 11.006], [8.994, 1.954, 13.332], [7.203, 1.765, 9.746], [5.131, 8.196, 6.002], [0.829, 8.377, 14.776], [7.151, 5.95, 8.149], [3.136, 3.356, 7.159], [9.597, 7.876, 10.413], [9.757, 3.975, 6.247], [9.142, 5.312, 9.808], [4.71, 3.02, 7.131], [6.587, 4.274, 10.639], [1.766, 4.054, 9.52], [0.182, 9.459, 6.209], [2.316, 7.725, 5.912], [6.136, 0.165, 7.878], [9.752, 8.157, 5.872], [8.655, 4.036, 7.436], [6.038, 0.501, 6.319], [4.403, 8.767, 12.137], [9.465, 2.635, 5.442], [1.727, 3.261, 10.987], [4.958, 1.707, 6.193], [1.26, 6.576, 5.492], [10.224, 6.617, 6.057], [3.959, 7.393, 11.43], [6.258, 4.904, 13.388], [5.99, 2.837, 10.087], [0.663, 5.675, 18.947], [5.891, 5.716, 7.161], [1.317, 1.88, 8.46], [0.708, 3.971, 6.964], [6.819, 0.234, 9.312], [6.457, 5.388, 11.823], [0.189, 0.71, 8.619], [9.818, 6.382, 7.628], [8.406, 9.717, 11.741], [0.458, 9.828, 7.785], [9.933, 0.17, 5.493], [5.064, 2.345, 11.252], [9.016, 1.282, 6.21], [2.46, 1.864, 11.007], [6.062, 6.858, 5.986], [10.337, 0.074, 10.098], [9.345, 1.273, 7.83], [4.539, 5.926, 8.052], [3.592, 7.669, 9.87], [2.402, 7.455, 7.522], [2.536, 6.992, 12.094], [9.585, 5.311, 5.319], [1.079, 6.893, 15.268], [2.264, 4.433, 12.013], [4.741, 8.423, 7.573], [5.175, 6.326, 11.469], [5.292, 5.246, 14.672], [5.104, 2.772, 8.675], [9.159, 9.434, 10.326], [5.697, 9.625, 5.496], [1.774, 3.389, 8.029], [7.444, 9.348, 14.184], [5.662, 4.224, 6.561], [7.831, 6.322, 11.792], [3.788, 7.325, 8.329], [8.061, 9.686, 9.183], [4.523, 5.043, 23.097], [8.023, 10.295, 23.116], [6.273, 2.378, 22.001], [8.023, 1.263, 21.723], [2.785, 7.798, 19.944], [2.479, 6.738, 16.236], [6.275, 9.001, 23.485], [4.524, 3.79, 21.513], [8.027, 9.044, 21.53], [6.008, 5.089, 19.067], [0.99, 8.084, 17.964], [6.271, 6.19, 23.53], [6.27, 0.944, 23.537], [1.116, 2.918, 17.587], [4.571, 10.446, 17.856], [9.808, 6.853, 18.009], [4.544, 9.176, 19.394], [4.245, 7.874, 15.795], [6.372, 7.843, 19.697], [4.523, 1.262, 21.715], [6.504, 6.662, 17.79], [1.128, 3.804, 19.344], [4.522, 10.297, 23.112], [1.023, 1.264, 21.716], [1.023, 5.044, 23.103], [7.862, 3.879, 19.322], [4.525, 9.042, 21.529], [6.216, 1.242, 18.162], [8.022, 5.042, 23.101], [9.775, 10.527, 19.566], [2.773, 0.947, 23.533], [6.232, 10.378, 19.74], [4.662, 2.587, 17.874], [8.3, 5.563, 18.308], [2.775, 7.632, 22.01], [9.77, 3.751, 23.476], [9.767, 2.988, 19.727], [9.485, 10.514, 15.805], [2.461, 6.712, 18.328], [0.975, 9.468, 19.427], [9.776, 9.003, 23.486], [8.037, 9.281, 19.479], [7.845, 2.629, 17.856], [1.074, 10.665, 17.635], [8.024, 6.518, 21.717], [9.772, 2.381, 22.005], [5.129, 0.545, 13.224], [9.774, 7.634, 22.011], [2.775, 6.191, 23.53], [2.786, 10.298, 19.653], [8.21, 8.095, 17.654], [3.009, 4.849, 18.7], [2.751, 2.612, 19.89], [2.774, 3.751, 23.468], [1.018, 3.79, 21.519], [9.774, 0.946, 23.537], [2.773, 2.38, 21.999], [8.023, 3.791, 21.516], [6.28, 2.609, 19.912], [9.773, 6.191, 23.531], [1.025, 6.515, 21.717], [9.691, 7.926, 19.874], [1.023, 9.041, 21.529], [7.593, 9.631, 16.107], [1.023, 10.298, 23.112], [6.274, 7.633, 22.009], [6.272, 3.749, 23.47], [4.555, 3.802, 19.403], [4.346, 7.476, 17.942], [6.368, 0.746, 16.126], [4.524, 6.516, 21.712], [2.773, 9.003, 23.483], [1.464, 5.783, 14.14], [4.588, 0.904, 15.081], [3.424, 9.545, 15.326], [0.037, 6.016, 11.959], [1.348, 10.338, 15.393], [4.18, 4.12, 14.973], [7.916, 10.582, 17.938], [6.338, 9.492, 12.406], [0.714, 3.191, 14.327], [6.095, 8.304, 16.431], [0.761, 0.742, 13.493], [2.2, 3.695, 15.552], [9.246, -0.038, 13.548], [2.857, 1.291, 18.041], [6.026, 5.64, 16.146], [4.032, 0.619, 11.404], [2.798, 1.62, 15.821], [10.405, 6.289, 16.208], [4.605, 6.705, 14.306], [9.714, 1.316, 17.746]]}, "run_times": ["melt and quench of 2 cells with the learned potential PET-MAD, 64 runs (164 atoms): 4,088 to 6,541 s each on 4 vCPUs (AMD EPYC).", "r²SCAN relaxation in VASP, 127 runs (164 atoms): 902 to 9,894 s each on 16 vCPUs (AMD EPYC, Intel Xeon).", "HSE06 single point in VASP, 4 runs (164 atoms): 1,234 to 2,274 s each on 16 vCPUs (AMD EPYC).", "r²SCAN relaxation in VASP, with no result as it passed its time limit: 24,004 s on 16 vCPUs (AMD EPYC)."]}